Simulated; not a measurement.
{"material": "Pd3In", "structure_type": "space group Pm-3m", "space_group": "Pm-3m (221)", "method": "Plane-wave PAW DFT, on a perfect, fully ordered crystal. r²SCAN, PBEsol and RPBE each relaxed it at 0 K within its space group, and searched its primitive cell for a lower electronic or magnetic state. Each keeps its own lattice. The main method is r²SCAN, whose lattice and moments any further method takes, with no such search. Spin–orbit coupling is left out unless it's named. The linearised Boltzmann equation was solved with harmonic phonons and their couplings from density-functional perturbation theory. It leaves out thermal expansion, anharmonicity, defects, and scattering by other electrons or by spins. A mean resistivity is that of the mean conductivity. A mean free path is the Fermi surface's ρλ over the resistivity, unless it's weighted by the current.", "lab_check": "This method missed its lab check. At room temperature the main method differed from the measured phonon-limited resistivities of 10 compounds by a factor of 1.6 on average (7 too low). Studies of one compound can differ by 70%. It differed from 16 less certain values, most of which include defects' resistance, by a factor of 1.9 on average (15 too low).", "conventional_cell_by_method": {"r²SCAN": {"a_A": 3.9995}, "PBEsol": {"a_A": 3.9699}, "RPBE": {"a_A": 4.0771}}, "primitive_cell_in_r²SCAN": {"vectors_A": [[3.9995, 0.0, 0.0], [0.0, 3.9995, 0.0], [0.0, 0.0, 3.9995]], "fractional_sites": [["Pd", 0.0, 0.5, 0.5], ["Pd", 0.5, 0.0, 0.5], ["Pd", 0.5, 0.5, 0.0], ["In", 0.0, 0.0, 0.0]]}, "by_method": {"r²SCAN": {"resistivity_uohm_cm": {"295 K": 9.91, "373 K": 12.7, "673 K": 22.8}, "at_295_K": {"mean_free_path_nm": 10.0, "current_weighted_mean_free_path_nm": 13.0}, "on_the_0_K_Fermi_surface": {"electron_phonon_coupling": 0.256, "transport_coupling": 0.256, "log_mean_phonon_meV": 9.63, "squared_plasma_energy_eV2": 29.5}}, "PBEsol": {"resistivity_uohm_cm": {"295 K": 10.4, "373 K": 13.3, "673 K": 24.1}, "at_295_K": {"mean_free_path_nm": 9.16, "current_weighted_mean_free_path_nm": 11.9}, "on_the_0_K_Fermi_surface": {"electron_phonon_coupling": 0.251, "transport_coupling": 0.256, "log_mean_phonon_meV": 10.8, "squared_plasma_energy_eV2": 28.0}}, "RPBE": {"resistivity_uohm_cm": {"295 K": 12.2, "373 K": 15.6, "673 K": 27.6}, "at_295_K": {"mean_free_path_nm": 8.55, "current_weighted_mean_free_path_nm": 11.1}, "on_the_0_K_Fermi_surface": {"electron_phonon_coupling": 0.253, "transport_coupling": 0.261, "log_mean_phonon_meV": 9.16, "squared_plasma_energy_eV2": 24.8}}, "r²SCAN with spin–orbit coupling": {"resistivity_uohm_cm": {"295 K": 10.7, "373 K": 13.7, "673 K": 24.5}, "at_295_K": {"mean_free_path_nm": 9.54, "current_weighted_mean_free_path_nm": 12.2}, "on_the_0_K_Fermi_surface": {"electron_phonon_coupling": 0.255, "transport_coupling": 0.254, "log_mean_phonon_meV": 9.77, "squared_plasma_energy_eV2": 27.2}}}, "mean_resistivity_at_295_K": {"range_across_methods_as_percent_of_their_mean": 21.0, "over_copper's_in_the_same_functional": {"r²SCAN": 5.97, "PBEsol": 6.4, "RPBE": 6.52, "r²SCAN with spin–orbit coupling": 6.45}}, "convergence_in_r²SCAN_at_295_K": {"meshes": {"electrons": [16, 16, 16], "phonons": [4, 4, 4], "scattering": [16, 16, 16]}, "compared_with": "only a scattering mesh of half the divisions", "largest_change_of_the_resistivity_along_an_axis_percent": 0.1}, "run_times": ["r²SCAN relaxation of the crystal, with a search for lower electronic states, in the DFT code (4 atoms): 44 s on 32 vCPUs (Intel Xeon).", "PBEsol relaxation of the crystal, with a search for lower electronic states, in the DFT code (4 atoms): 45 s on 32 vCPUs (AMD EPYC).", "RPBE relaxation of the crystal, with a search for lower electronic states, in the DFT code (4 atoms): 21 s on 32 vCPUs (Intel Xeon).", "r²SCAN phonons and phonon-limited resistivity, in the DFT code, 2 runs (4 atoms): 385 to 618 s each on 32 vCPUs (Intel Xeon).", "PBEsol phonons and phonon-limited resistivity, in the DFT code, 2 runs (4 atoms): 264 to 313 s each on 32 vCPUs (AMD EPYC, Intel Xeon).", "RPBE phonons and phonon-limited resistivity, in the DFT code, 2 runs (4 atoms): 264 to 377 s each on 32 vCPUs (AMD EPYC, Intel Xeon).", "r²SCAN with spin–orbit coupling phonons and phonon-limited resistivity, in the DFT code, 2 runs (4 atoms): 1,138 to 1,995 s each on 32 vCPUs (AMD EPYC, Intel Xeon)."]}